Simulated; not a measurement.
{"formula": "Ca2Au", "space_group": "Pnma", "property": "Mössbauer parameters", "of": {"nucleus": "197Au"}, "method": {"name": "r²SCAN", "program": "dft", "known_error": "Those of linear gold(I) were 11 to 38% too small, and those of square-planar gold(III) up to 1.9 mm/s off, most of all where the measured one is near zero."}, "notes": ["Spin–orbit coupling is left out, which can move the gradients at and beside Au. In our tests it moved some heavy elements' by next to nothing, and Bi's in Bi₂Se₃ by over half.", "The line was fitted to shifts from −1.47 to +2.45 mm/s, so one outside that range may be further off."], "caution": "The crystal's structure or ground state is in some doubt; see the notes after the results.", "values": {"sites": {"Au": {"isomer_shift_mm_per_s": null, "quadrupole_splitting_mm_per_s": -0.74, "Vzz_1e21_V_per_m2": -6.95, "asymmetry": 0.01, "Vzz_axis": "at 84° to its shortest bond (to Ca)"}}}, "structure": {"cell": {"a": 7.886, "b": 4.653, "c": 9.364}, "sites": [["Ca", "4c", 0.0235, 0.25, 0.1663], ["Ca", "4c", 0.1458, 0.25, 0.5708], ["Au", "4c", 0.2544, 0.25, 0.8818]], "relaxed_in": "r²SCAN", "starting_structure": "a calculated one from the Alexandria database"}, "ground_state": {"method": "r²SCAN", "program": "dft", "energy_above_hull_meV_per_atom": 5, "magnetic_order": "none"}, "notes_on_the_results": {"notes": ["The parameters are for atoms at rest. Velocities are for the γ ray of 77.3 keV. The splitting has the sign of eQVzz, for the ground level's tabulated quadrupole moment Q of +547 mb (Stone, IAEA, INDC(NDS)-0833, 2021).", "At Au the isomer shift comes out as +6.73 mm/s.", "By Löwdin's projections in the DFT code, Au's d orbitals hold 9.68 electrons, and dxy + dx²−y² − (dxz + dyz)/2 − dz² is −0.01, with z along the axis of Vzz. These counts move charge from anions to cations, so they compare only between sites with like neighbours, and to about 0.03 electron. A positive imbalance makes Vzz more positive, but uneven p orbitals, which aren't counted, often outweigh it.", "The isomer shift is against a source in Pt, from the density at the nucleus by a straight line that is fitted to the measured shifts of 12 sites. It misses those by nearly a fifth of their range, so the shift isn't given as a value.", "The remaining notes are on the crystal's structure and ground state.", "Learned potentials relaxed some other structures of this formula and put them higher, and DFT didn't calculate them, so one may still be lower."]}, "run_times": {"this_property": ["r²SCAN single point with electric field gradients (12 atoms, 540 k-points): 82 s on 4 vCPUs (Intel Xeon).", "r²SCAN single point with electric field gradients on a coarser k-mesh as a check (12 atoms, 270 k-points): 24 s on 4 vCPUs (Intel Xeon).", "r²SCAN single point (12 atoms, 270 k-points): 14 s on 16 vCPUs (AMD EPYC).", "Together these used 11 vCPU-minutes."]}}